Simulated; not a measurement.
{"formula": "Ba2YCoO5", "space_group": "P2_1/c", "property": "dielectric response", "method": {"name": "r²SCAN+U (U = 2.3 eV on Co) finite displacements for the vibrations and the Born charges, by forces and Berry phases, and HSE06 perturbation theory for the electronic permittivity, at 0 K, in its magnetic order", "program": "dft", "known_error": "In our tests of this method on magnetic insulators in which HSE06 gave a value, most of them with a U, the electronic permittivity was typically 5% from the measured one (12 crystals, whose mean errors reached 10%), and the static one typically 7% (15, many measured at room temperature, whose mean errors reached 21%)."}, "notes": ["Perturbation theory here doesn't take r²SCAN with spin, so the electronic permittivity is HSE06's, on the same structure.", "The indices and the reflectance, at normal incidence, hold well below the gap and above the vibrations, and the polarisability is by Clausius and Mossotti's relation. A single permittivity is a mean over directions, and the single index and the reflectance follow from the mean electronic permittivity. The principal indices are listed lowest first, and the birefringence is their spread.", "Tensors have x along a and y in the plane of a and b, and a Born tensor is that of the atom at its site's listed position, with a row for each direction of the field. An element's sites are numbered in the structure's order.", "The listed frequencies are harmonic, at Γ and transverse, with each degenerate set given once. Stability away from Γ wasn't calculated.", "The remaining notes are on the crystal's structure and ground state.", "In our tests on oxides, the gap in r²SCAN with a U missed measured ones by 0.5 eV on average, and was about as often too wide as too narrow.", "r²SCAN+U can choose the wrong magnetic order, or give one to a crystal that really has none."], "structure": {"cell": {"a": 7.913, "b": 6.103, "c": 14.521, "beta": 121.57}, "sites": [["Ba", "4e", 0.1118, 0.2423, 0.1174], ["Ba", "4e", 0.3696, 0.738, 0.3601], ["Y", "4e", 0.1336, 0.2462, 0.3714], ["Co", "4e", 0.3464, 0.7393, 0.0924], ["O", "4e", 0.0276, 0.5507, 0.7744], ["O", "4e", 0.1638, 0.7411, 0.6343], ["O", "4e", 0.2555, 0.5349, 0.4856], ["O", "4e", 0.2866, 0.0368, 0.5225], ["O", "4e", 0.384, 0.2364, 0.8306]], "relaxed_in": "r²SCAN+U (U = 2.3 eV on Co)", "starting_structure": "a calculated one from the Materials Project"}, "values": {"static_permittivity": 20.8, "electronic_permittivity": 4.0, "ionic_permittivity": 16.9, "refractive_index": 2.0, "principal_refractive_indices": [1.97, 1.973, 2.053], "birefringence": 0.083, "reflectance_below_the_gap": 0.111, "electronic_polarisability_Å3_per_formula_unit": 17.8, "static_permittivity_tensor": [[19.9, 0, -0.4], [0, 23.2, 0], [-0.4, 0, 19.5]], "electronic_permittivity_tensor": [[4.2, 0, 0.07], [0, 3.88, 0], [0.07, 0, 3.91]], "born_charges_e": [{"site": "Ba1", "mean": 2.69, "tensor": [[2.62, 0.02, 0.1], [0.07, 2.59, 0.06], [-0.07, 0.15, 2.87]]}, {"site": "Ba2", "mean": 2.69, "tensor": [[2.68, 0.01, 0.08], [0.06, 2.62, -0.04], [0.15, -0.16, 2.78]]}, {"site": "Y", "mean": 4.39, "tensor": [[4.38, 0.01, -0.18], [0.03, 4.44, -0.11], [0.12, 0.14, 4.34]]}, {"site": "Co", "mean": 2.78, "tensor": [[3.73, -0.06, 0.28], [-0.06, 2.28, 0.08], [0.16, 0.08, 2.33]]}, {"site": "O1", "mean": -2.87, "tensor": [[-2.52, -0.03, 0.07], [0.06, -2.97, 0.65], [-0.16, 0.82, -3.11]]}, {"site": "O2", "mean": -2.42, "tensor": [[-3.67, -0.09, 0.38], [-0.14, -1.63, 0.02], [0.68, 0.02, -1.95]]}, {"site": "O3", "mean": -2.46, "tensor": [[-1.96, -0.02, 0.06], [0, -2.8, -0.66], [0.06, -0.58, -2.61]]}, {"site": "O4", "mean": -2.4, "tensor": [[-1.91, -0.09, -0.06], [-0.09, -2.86, 0.69], [-0.01, 0.56, -2.42]]}, {"site": "O5", "mean": -2.42, "tensor": [[-3.36, -0.08, -0.74], [-0.1, -1.66, -0.04], [-0.94, -0.06, -2.23]]}], "infrared_active_frequencies_cm-1": [52, 55, 60, 64, 75, 76, 84, 91, 99, 107, 122, 122, 132, 139, 154, 156, 169, 171, 171, 190, 197, 199, 203, 213, 217, 223, 231, 233, 241, 248, 258, 270, 273, 275, 279, 289, 289, 298, 300, 374, 378, 494, 505, 547, 551, 587, 607, 637, 674, 681, 682], "permittivity_that_each_adds": [0.01, 0.14, 0.12, 0.1, 0.01, 0.15, 0.03, 0.07, 3.26, 0.87, 0.63, 0.01, 1.14, 1.58, 0.0, 0.08, 0.18, 0.05, 0.01, 0.08, 0.02, 1.5, 1.14, 0.01, 0.04, 0.81, 0.85, 0.16, 0.48, 0.13, 0.04, 0.59, 0.05, 0.2, 0.26, 0.03, 0.15, 0.03, 0.56, 0.0, 0.0, 0.44, 0.33, 0.0, 0.15, 0.0, 0.33, 0.0, 0.0, 0.0, 0.0], "other_optical_frequencies_cm-1": [42, 49, 55, 60, 69, 73, 73, 76, 87, 95, 105, 120, 124, 128, 131, 136, 137, 139, 146, 146, 150, 153, 160, 169, 196, 200, 215, 218, 229, 233, 233, 244, 248, 269, 273, 282, 287, 292, 305, 311, 311, 355, 371, 374, 501, 521, 522, 546, 551, 587, 602, 634, 696, 705], "highest_polar_longitudinal_frequency_cm-1": 708}, "ground_state": {"method": "r²SCAN+U", "program": "dft", "energy_above_hull_meV_per_atom": 2, "magnetic_order": "antiferromagnetic"}, "notes_on_the_results": {"notes": ["Of the 16.9 that the ions add to the mean permittivity, 3.26 comes from the vibration at 99 cm⁻¹ (kinetic energy 58% Ba and 27% O), 1.58 from that at 139 cm⁻¹ (37% Ba, 31% O, 18% Co and 14% Y) and 1.50 from that at 199 cm⁻¹ (53% O and 32% Y). The lowest vibration that adds 0.1 or more is at 55 cm⁻¹ (86% Ba), and adds 0.14. The polar vibrations' mean frequency, weighted by what each adds and taken over inverse squares, is 137 cm⁻¹.", "The lowest optical vibration's kinetic energy is 80% Ba and 12% O, and the highest one's 100% O.", "The structure's symmetry forbids piezoelectricity.", "For comparison, the crystal was relaxed again and calculated wholly in PBEsol, with a U of 3.32 eV on Co. Its volume there is 2.4% smaller. Its gap on the k-mesh is then 1.53 eV. That gives a mean electronic permittivity of 4.91 and a static one of 22.1, with the lowest vibration at 41 cm⁻¹. That relaxation, and any run in PBEsol with phonons or Berry phases, count in this record's times, but not in its values."]}, "run_times": {"this_property": ["r²SCAN+U finite-difference Γ-point phonons with their ground state (36 atoms, 32 k-points, spin-polarised): 71 min on 16 vCPUs (AMD EPYC).", "r²SCAN+U single point with Berry-phase polarisation, 55 runs (36 atoms, 60 k-points, spin-polarised): 55 s to 3.3 min each on 16 vCPUs, summing to 85 min.", "HSE06 single point (36 atoms, 8 k-points, spin-polarised): 12 min on 16 vCPUs (AMD EPYC).", "HSE06 DFPT permittivity and Born charges with their ground state (36 atoms, 8 k-points, further k-points of its own for the field's response, spin-polarised): 19 min on 32 vCPUs (AMD EPYC).", "PBEsol+U single point, 2 runs (36 atoms, 18 k-points, spin-polarised): 47 to 66 s each on 4 vCPUs (AMD EPYC).", "PBEsol+U single point (36 atoms, 72 k-points, spin-polarised): 61 s on 16 vCPUs (AMD EPYC).", "PBEsol+U search for the lowest filling of the orbitals (36 atoms, 4 k-points, spin-polarised, light settings): 2.1 min on 4 vCPUs (AMD EPYC).", "PBEsol+U relaxation (36 atoms, 18 k-points, spin-polarised, 6 steps): 49 s on 16 vCPUs (AMD EPYC).", "PBEsol+U single point with band energies, 3 runs (36 atoms, 72 k-points, spin-polarised): from 56 s (bands at 11 k-points) to 91 s (bands at 51 k-points) on 16 vCPUs (AMD EPYC), summing to 3.9 min.", "PBEsol+U DFPT Γ-point phonons, permittivity and Born charges with their ground state (36 atoms, 32 k-points, further k-points of its own for the field's response, spin-polarised): 14 min on 16 vCPUs (AMD EPYC).", "Together these used 61 vCPU-hours."]}}